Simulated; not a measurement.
{"formula": "CaMgPt2Si2", "space_group": "P-3m1", "property": "surface energy and work function", "of": {"face": "(0 0 0 1)", "terminations": ["PtSi, with Mg at 1.39 Å beneath it as cut", "Ca, with PtSi at 2.14 Å beneath it as cut"]}, "method": {"name": "r²SCAN on a slab", "program": "dft", "known_error": "In our r²SCAN tests, work functions were 0.2 eV too low on average and up to 0.7 (37 faces of 16 crystals), and five elements' mean surface energies within 21% of measurement; compounds' are untested."}, "notes": ["The surface stress is rough: in our test on one face of a metal, it went from 0.8 to 1.9 N/m with the mesh and the thickness.", "The cut breaks 19.6 Ca–Pt (3.26 Å), 19.6 Ca–Si (3.22 Å) and 6.5 Ca–Mg (3.54 Å) bonds per nm², for the two new faces together.", "The slab's two sides differ, so its energy and stress are their means, and any pair of numbers is in the order of the terminations.", "The slab is bare and stoichiometric. A learned potential (PET-OMat) chose its cut and starting positions, from which r²SCAN relaxed it, with its middle held. A reconstruction may have been missed, and no other thickness was tried.", "The values leave out spin–orbit coupling."], "values": {"mean_surface_energy_J_per_m2": 1.19, "work_function_eV": [5.03, 3.15], "mean_tensile_surface_stress_averaged_over_directions_N_per_m": 0.1, "outer_atoms_move_out_from_slab_middle_A": [{"Si": 0.15, "Pt": -0.18}, {"Ca": -0.25}]}, "structure": {"cell": {"a": 4.205, "c": 7.078}, "sites": [["Ca", "1a", 0, 0, 0], ["Mg", "1b", 0, 0, 0.5], ["Pt", "2d", "1/3", "2/3", 0.3065], ["Si", "2d", "1/3", "2/3", 0.7008]], "relaxed_in": "r²SCAN", "starting_structure": "a calculated one from the Alexandria database", "slab": {"atoms": 12, "thickness_A": 14.2, "surface_cell": {"a": 4.2, "b": 4.2, "gamma": 120.0}}}, "ground_state": {"method": "r²SCAN", "program": "dft", "energy_above_hull_meV_per_atom": 26, "magnetic_order": "none"}, "notes_on_the_results": {"notes": ["Another cut of this face gives 1.17 J/m²."]}, "run_times": {"this_property": ["The learned potential PET-OMat, first guess at the structure, which DFT may not use (6 atoms): 8 s on 4 vCPUs (AMD EPYC).", "The learned potential PET-OMat, screening and relaxations of candidate slabs, 3 runs (at most 112 atoms): from 50 s (1 face) to 2.8 min (12 faces) on 16 vCPUs (AMD EPYC), summing to 4.6 min.", "r²SCAN relaxation in a fixed cell, 7 runs (cell with vacuum): from 24 s (12 atoms, 81 k-points, 5 steps) to 3.1 min (30 atoms, 45 k-points, 7 steps) on 16 vCPUs (Intel Xeon), summing to 15 min.", "r²SCAN single point, 4 runs: from 23 s (6 atoms, 1,690 k-points) to 90 s (6 atoms, 1,911 k-points) on 4 vCPUs (Intel Xeon), summing to 4.1 min.", "r²SCAN single point, 10 runs: from 37 s (12 atoms, 1,040 k-points) to 2.6 min (60 atoms, 49 k-points, cell with vacuum) on 16 vCPUs (Intel Xeon), summing to 14 min.", "Together these used 9.2 vCPU-hours.", "These runs were for 7 cuts of its faces together."]}}